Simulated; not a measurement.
{"formula": "La3Fe2Si7", "space_group": "Cmmm", "property": "relaxed structure and formation energy", "method": {"name": "r²SCAN", "program": "dft", "known_error": "On magnetic metals in our tests, it missed measured formation enthalpies by 0.08 eV per atom and volumes by 2% on average. Its competing phases and elements may have used any of our builds. Put on one zero, their energies agreed within 0.13 meV per atom in nine of ten, but about one magnetic run in fifty ended in another state."}, "notes": ["A learned potential took the relaxation's first steps, and DFT finished it. No distortion of lower symmetry was looked for, except any that an order of spins or orbitals brings, so the crystal may be unstable against one.", "The hull is built from a list of measured and predicted phases of these elements, in the same method. Most of those were relaxed by a learned potential and then loosely by DFT, which in a few left the potential's cell as it was.", "In our tests the cohesive energies of 22 transition metals missed by 0.4 eV per atom on average, and a compound carries its elements' errors in proportion.", "The states at the Fermi level are averaged over about 0.1 eV.", "A label such as La1 counts that element's sites, in the structure's order.", "The formation energy is relative to double hcp La, ferromagnetic bcc Fe and diamond Si.", "Our list of phases has no other structure of this formula, so none was compared.", "r²SCAN puts the magnetic metals Cr, Fe and Co too low in energy beside many of their compounds, so one that has been made can seem unstable, most of all where that element is among its competing phases. In our tests, the formation energies of CoSb, Co₂P, Zr₂Co, HfCo₂, FeGe, FeSi and Cr₃Si lay about 0.1 to 0.2 eV per atom above measured ones, but those of Pt's alloys with Cr or Fe (CrPt₃, FePt, FePt₃ and Fe₃Pt) lay about as far below.", "r²SCAN can give a metal moments that are too large, or that the real one lacks, and can choose the wrong order."], "structure": {"cell": {"a": 4.171, "b": 25.448, "c": 4.283}, "sites": [["La", "2a", 0, 0, 0], ["La", "4j", 0, 0.3158, 0.5], ["Fe", "4i", 0, 0.1263, 0], ["Si", "2c", 0.5, 0, 0.5], ["Si", "4i", 0, 0.2205, 0], ["Si", "4i", 0, 0.4103, 0], ["Si", "4j", 0, 0.0894, 0.5]], "relaxed_in": "r²SCAN", "before_relaxation": {"source": "a guess, made by putting other elements into a structure that a learned potential had relaxed, and scaling its cell", "space_group": "Cmmm", "cell": {"a": 4.198, "b": 24.954, "c": 4.209}, "sites": [["La", "2a", 0, 0, 0], ["La", "4j", 0, 0.3164, 0.5], ["Fe", "4i", 0, 0.1271, 0], ["Si", "2c", 0.5, 0, 0.5], ["Si", "4i", 0, 0.2191, 0], ["Si", "4i", 0, 0.4115, 0], ["Si", "4j", 0, 0.0885, 0.5]]}}, "values": {"formation_energy_eV_per_atom": -0.441, "energy_above_hull_meV_per_atom": 156, "cohesive_energy_eV_per_atom": 4.92, "band_gap_eV": 0.0, "states_at_fermi_level_per_eV_per_atom": 0.38, "unenhanced_sommerfeld_coefficient_mJ_per_K2_per_mol_of_atoms": 0.89, "density_g_per_cm3": 5.3, "volume_Å3_per_atom": 18.94, "magnetic_order": "antiferromagnetic", "kind_of_order_is_decided_in_this_method": true, "net_moment_μB_per_formula_unit": 0.0, "dimensions_of_bonding": 3, "is_polar": false, "nearest_neighbours_Å": {"Fe–Si": 2.28, "La–Si": 2.99}, "neighbours": {"La1": "12 Si (4 at 2.99, 4 at 3.09 and 4 at 3.12 Å) and 2 Fe at 3.21 Å", "La2": "10 Si at 3.13 to 3.23 Å, 4 Fe at 3.33 Å and 2 La at 3.94 Å", "Fe": "5 Si (2 at 2.28, 2 at 2.34 and 1 at 2.40 Å) and 5 La (1 at 3.21 and 4 at 3.33 Å)", "Si1": "4 La at 2.99 Å", "Si2": "1 Fe at 2.40 Å, 2 Si at 2.57 Å and 6 La (4 at 3.13 and 2 at 3.23 Å)", "Si3 and Si4": "2 Fe at 2.28 to 2.34 Å (132 to 133° apart), 6 Si at 2.99 to 3.13 Å and 4 La at 3.09 to 3.22 Å"}, "lowest_mixture_of_other_formulas": [{"formula": "La6Si11", "space_group": "P2_1/c", "share_of_atoms": 0.667, "formation_energy_eV_per_atom": -0.733, "structure_is_by_analogy": true}, {"formula": "FeSi", "space_group": "P2_13", "share_of_atoms": 0.245, "formation_energy_eV_per_atom": -0.276, "structure_is_from": "the Materials Project"}, {"formula": "LaFe3Si2", "space_group": "P6_3/mmc", "share_of_atoms": 0.088, "formation_energy_eV_per_atom": -0.456, "structure_is_from": "Alexandria"}], "energy_above_that_mixture_meV_per_atom": 156}, "run_times": {"relaxation_and_ground_state": ["The learned potential PET-OMat, first guess at the structure, which DFT may not use (12 atoms): 13 s on 4 vCPUs (AMD EPYC).", "r²SCAN single point, 2 runs (12 atoms): 16 s (200 k-points, light settings) and 22 s (60 k-points, spin-polarised) on 4 vCPUs (AMD EPYC).", "r²SCAN single point, 24 runs (spin-polarised): from 8 s (24 atoms, 120 k-points, light settings) to 38 s (24 atoms, 189 k-points) on 16 vCPUs (AMD EPYC), summing to 6.8 min.", "r²SCAN relaxation, 2 runs (spin-polarised, 5 steps): 25 s (12 atoms, 243 k-points) and 31 s (24 atoms, 96 k-points) on 16 vCPUs (AMD EPYC).", "r²SCAN single point with band energies (24 atoms, 189 k-points, bands at 164 k-points, spin-polarised): 1.9 min on 16 vCPUs (AMD EPYC).", "Together these used 2.6 vCPU-hours."]}}